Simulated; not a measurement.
{"material": "TaB₂ on SiGe(110)", "family": "metallic compounds on silicon and germanium", "design": {"semiconductor": "SiGe", "face": "(110)", "contact": "TaB2"}, "name": "TaB₂ on SiGe(110)", "semiconductor": "SiGe", "semiconductor_face": "(110)", "contact": "TaB2", "contact_structure": "AlB₂ type", "contact_space_group": "P6/mmm", "spin": "none, so any magnetic order is left out", "terminating_element": null, "segregated_element": null, "method": "Periodic cells of alternating semiconductor and contact, each with two interfaces and its own orientation of the contact, which takes the strain. The learned potential PET-MAD chose each cell's endings and arrangement. Our DFT code then relaxed all but the semiconductor's middle in r²SCAN (PAW, 480 eV). A barrier joins r²SCAN's Fermi level to the bulk's HSE06 band edges through the electrostatic potential in that middle, with spin–orbit coupling in the valence edge. It and the interface energy are means of the cell's two interfaces. The interface energy is against the bulk semiconductor and the strained contact, whose strain energy is the learned potential's, at the chemical potentials given, which are in the middle of any range that is left free, and against the pure element for any added atoms. That with no reservoir has each cell at the potentials that favour it least, of those that the two crystals allow. A relaxation has settled once its forces are under 0.12 eV/Å and the next step promises under 0.03 eV, or once they are under 0.35 eV/Å and two steps have gained under 0.03 eV.", "check_against_measurements": {"summary": "This method failed its comparison with measurements on such contacts. Against published barriers of 12 compound contacts on Si and Ge, half of them sputtered nitrides and most with one reading, it was 0.30 eV off (root mean square). The difference between two contacts was 0.36 eV off, which is worse than the 0.26 eV of predicting none, and had the right sign in only 7 of 18 pairs that differ by 0.2 eV or more. Three of the nitrides, including the worst miss, had an amorphous layer at the interface, which the calculation lacks, but it fails without them too. SiGe and interface energies are unchecked. So these values are this method's, and aren't known to be a real contact's.", "properties": {}}, "notes": ["every interface is clean and at 0 K; the search lets the outer 3 to 4 Å of each crystal mix, which for a reactive metal can take up most or all of the contact, as that may be only 11 Å thick", "the search is short and can miss the lowest arrangement, and the barriers have no image lowering or band bending", "the k-mesh is shifted to leave out the zone's centre, so states at a band's very edge aren't sampled; a negative barrier means that the Fermi level lies in the band, and its size is rough", "VASP supplied the band edges' small steps from the k-mesh to the true extrema, and the spin–orbit shift", "SiGe is an ordered crystal, which stands for the alloy with equal parts"], "electron_barrier_eV": 0.56, "hole_barrier_eV": 0.47, "hse06_band_gap_eV": 1.03, "interface_energy_J_per_m2": 1.02, "interface_energy_with_no_reservoir_J_per_m2": 1.89, "values_are": "means over the cells", "cells_without_a_result": 0, "barrier_standard_error_eV": 0.08, "barrier_standard_error_is": "from the 0.14 eV by which such a contact's cells usually scatter", "chemical_potentials_against_the_elements_eV": {"Si": 0.01, "Ge": 0.01, "Ta": -1.03, "B": -0.51}, "cells": [{"contact_face": "(10-10)", "contact_strains_percent": [-2.3, -3.2], "area_angstrom2": 87.0, "formula": "B90Ge53Si53Ta54", "electron_barrier_eV": 0.57, "hole_barrier_eV": 0.46, "interface_energy_J_per_m2": 0.99, "rough_electron_barriers_at_the_semiconductors_upper_and_lower_faces_from_the_field_in_its_middle_eV": [0.49, 0.66], "k_mesh": [4, 4, 1], "largest_force_eV_per_angstrom": 0.09, "relaxation_settled": true, "thickest_mixed_layer_angstrom": 0.0, "contact_atoms": 144, "contact_atoms_over_3.6_angstrom_from_the_semiconductors": 104, "structure_from_the_learned_potential": {"lattice_angstrom": [[7.841, 5.545, 0.0], [-7.841, 5.545, 0.0], [-1.834, -2.948, 41.105]], "species": ["Ta", "Ta", "Ta", "Ta", "Ta", "Ta", "Ta", "Ta", "Ta", "B", "B", "B", "B", "B", "B", "B", "B", "B", "B", "B", "B", "B", "B", "B", "B", "B", "B", "Ta", "Ta", "Ta", "Ta", "Ta", "Ta", "Ta", "Ta", "Ta", "Si", "Si", "Si", "Si", "Ge", "Ge", "Ge", "Si", "Ge", "Ge", "Ge", "Si", "Ge", "Si", "Si", "Ge", "Si", "Si", "Si", "Si", "Si", "Ge", "Ge", "Ge", "Ge", "Si", "Si", "Si", "Si", "Ge", "Ge", "Ge", "Ge", "Si", "Si", "Si", "Si", "Ge", "Ge", "Ge", "Ge", "Si", "Si", "Si", "Si", "Ge", "Ge", "Ge", "Ge", "Si", "Si", "Si", "Si", "Ge", "Ge", "Ge", "Ge", "Si", "Si", "Si", "Si", "Ge", "Ge", "Ge", "Ge", "Si", "Si", "Si", "Si", "Ge", "Ge", "Ge", "Ge", "Si", "Si", "Si", "Si", "Ge", "Ge", "Ge", "Ge", "Ge", "Ge", "Si", "Si", "Ge", "Si", "Ge", "Si", "Ge", "Si", "Si", "Si", "Ge", "Ge", "Ge", "Si", "Ge", "Ge", "Ge", "Ge", "Ge", "Si", "Si", "Si", "Si", "Ta", "Ta", "Ta", "Ta", "Ta", "Ta", "Ta", "Ta", "Ta", "B", "B", "B", "B", "B", "B", "B", "B", "B", "B", "B", "B", "B", "B", "B", "B", "B", "B", "Ta", "Ta", "Ta", "Ta", "Ta", "Ta", "Ta", "Ta", "Ta", "B", "B", "B", "B", "B", "B", "B", "B", "B", "B", "B", "B", "B", "B", "B", "B", "B", "B", "Ta", "Ta", "Ta", "Ta", "Ta", "Ta", "Ta", "Ta", "Ta", "B", "B", "B", "B", "B", "B", "B", "B", "B", "B", "B", "B", "B", "B", "B", "B", "B", "B", "Ta", "Ta", "Ta", "Ta", "Ta", "Ta", "Ta", "Ta", "Ta", "B", "B", "B", "B", "B", "B", "B", "B", "B", "B", "B", "B", "B", "B", "B", "B", "B", "B"], "cartesian_positions_angstrom": [[5.837, 4.876, -16.507], [0.62, 1.183, -16.504], [3.219, 3.025, -16.491], [-1.138, 3.657, -16.489], [4.09, 7.35, -16.483], [-5.489, 4.263, -16.475], [1.479, 5.499, -16.473], [-0.264, 7.956, -16.473], [-2.874, 6.113, -16.472], [-1.558, 1.504, -15.595], [1.038, 3.335, -15.57], [0.172, 10.113, -15.562], [3.65, 5.183, -15.562], [-2.445, 8.264, -15.557], [-3.313, 3.963, -15.546], [-5.054, 6.417, -15.547], [-0.707, 5.804, -15.542], [1.915, 7.648, -15.529], [4.526, 3.95, -14.697], [0.168, 4.567, -14.684], [7.156, 5.816, -14.678], [-2.437, 2.736, -14.672], [-4.187, 5.19, -14.665], [1.909, 2.096, -14.671], [-1.573, 7.041, -14.636], [1.041, 8.884, -14.631], [2.792, 6.409, -14.627], [5.002, 6.111, -13.892], [-0.259, 2.424, -13.845], [-6.365, 5.5, -13.816], [2.34, 4.226, -13.808], [-1.164, 9.227, -13.8], [-3.764, 7.362, -13.786], [-2.006, 4.878, -13.779], [0.603, 6.715, -13.771], [3.244, 8.566, -13.767], [2.915, 6.303, -12.403], [-1.574, 7.135, -12.305], [1.841, 2.066, -12.255], [-2.309, 2.561, -12.237], [-4.234, 5.11, -12.111], [0.136, 4.498, -12.002], [4.536, 4.208, -11.959], [1.56, 8.083, -11.663], [0.174, 9.994, -11.652], [-2.03, 1.545, -9.915], [-1.888, 6.838, -9.865], [4.026, 5.462, -9.866], [1.948, 1.531, -9.826], [-3.97, 5.634, -9.781], [0.021, 5.388, -9.741], [1.979, 6.783, -9.689], [-0.033, 0.18, -9.717], [-1.909, 8.293, -7.924], [-2.002, 2.776, -7.858], [1.95, 8.316, -7.832], [1.992, 2.811, -7.832], [-3.946, 4.167, -7.865], [-0.001, 9.743, -7.849], [3.982, 4.144, -7.859], [-0.008, 4.093, -7.768], [-3.916, 5.546, -5.891], [0.003, 0.008, -5.873], [-0.007, 5.553, -5.871], [3.932, 5.535, -5.892], [1.965, 6.927, -5.875], [-1.955, 6.945, -5.911], [5.874, 6.932, -5.89], [-5.866, 6.933, -5.888], [-1.96, 8.317, -3.921], [1.96, 2.772, -3.921], [1.96, 8.317, -3.921], [-1.96, 2.772, -3.921], [-3.921, 4.158, -3.921], [0.0, 9.703, -3.921], [0.0, 4.158, -3.921], [3.921, 4.158, -3.921], [0.0, 0.0, -1.96], [3.921, 5.545, -1.96], [-3.921, 5.545, -1.96], [0.0, 5.545, -1.96], [-1.96, 6.931, -1.96], [-5.881, 6.931, -1.96], [1.96, 6.931, -1.96], [5.881, 6.931, -1.96], [1.96, 2.772, 0.0], [-1.96, 2.772, 0.0], [-1.96, 8.317, 0.0], [1.96, 8.317, 0.0], [0.0, 9.703, 0.0], [3.921, 4.158, 0.0], [-3.921, 4.158, 0.0], [0.0, 4.158, 0.0], [3.921, 5.545, 1.96], [0.0, 5.545, 1.96], [-7.841, 5.545, 1.96], [-3.921, 5.545, 1.96], [-5.881, 6.931, 1.96], [5.881, 6.931, 1.96], [-1.96, 6.931, 1.96], [1.96, 6.931, 1.96], [-1.96, 2.772, 3.921], [1.96, 8.317, 3.921], [1.96, 2.772, 3.921], [-1.96, 8.317, 3.921], [3.921, 4.158, 3.921], [0.0, 4.158, 3.921], [0.0, 9.703, 3.921], [-3.921, 4.158, 3.921], [0.012, 5.566, 5.859], [-3.937, 5.562, 5.876], [3.909, 5.549, 5.874], [-0.006, -0.032, 5.929], [5.874, 6.917, 5.864], [1.959, 6.97, 5.933], [-5.904, 6.919, 5.874], [-1.945, 6.927, 5.89], [3.964, 4.063, 7.755], [-0.015, 4.133, 7.767], [-2.025, 2.844, 7.752], [1.939, 2.788, 7.808], [-3.982, 4.199, 7.851], [-1.906, 8.285, 7.879], [-0.006, 9.735, 7.975], [1.954, 8.305, 7.977], [5.764, 7.03, 9.67], [4.028, 5.37, 9.708], [0.022, 5.467, 9.724], [-3.993, 5.69, 9.736], [2.064, 6.722, 9.832], [-1.907, 6.883, 9.825], [1.892, 1.542, 9.828], [-0.08, 0.158, 9.922], [0.826, 9.19, 11.807], [4.327, 4.248, 11.893], [-2.472, 2.717, 11.908], [0.063, 4.673, 11.991], [-4.232, 5.175, 12.047], [1.854, 2.218, 12.215], [-1.669, 7.216, 12.253], [2.622, 6.657, 12.266], [7.127, 5.855, 12.273], [2.25, 4.404, 13.732], [-3.84, 7.481, 13.745], [-0.345, 2.543, 13.738], [-2.085, 4.997, 13.756], [4.875, 6.246, 13.757], [-1.256, 9.318, 13.769], [3.151, 8.716, 13.782], [0.492, 6.858, 13.786], [-6.41, 5.624, 13.8], [7.058, 5.933, 14.59], [1.828, 2.242, 14.6], [2.691, 6.552, 14.592], [-1.674, 7.158, 14.608], [0.954, 9.013, 14.608], [-2.528, 2.858, 14.624], [4.43, 4.086, 14.632], [0.082, 4.704, 14.637], [-4.258, 5.326, 14.649], [-1.656, 1.622, 15.499], [0.082, 10.242, 15.499], [0.954, 3.471, 15.501], [3.56, 5.321, 15.501], [-0.796, 5.931, 15.513], [-2.542, 8.395, 15.515], [1.822, 7.785, 15.505], [-5.134, 6.56, 15.518], [-3.395, 4.087, 15.519], [0.521, 1.317, 16.425], [3.128, 3.166, 16.427], [5.747, 5.014, 16.43], [-1.221, 3.776, 16.431], [4.005, 7.474, 16.431], [-0.356, 8.091, 16.432], [1.393, 5.628, 16.43], [-2.962, 6.245, 16.437], [-5.579, 4.396, 16.441], [-5.145, 6.555, 17.359], [0.08, 10.248, 17.351], [-2.534, 8.4, 17.356], [0.953, 3.471, 17.355], [-1.659, 1.622, 17.352], [3.566, 5.321, 17.353], [-0.789, 5.936, 17.358], [-3.402, 4.086, 17.36], [1.825, 7.782, 17.352], [1.823, 2.24, 18.258], [7.053, 5.937, 18.255], [4.437, 4.089, 18.254], [0.083, 4.704, 18.256], [-2.532, 2.853, 18.257], [2.696, 6.552, 18.257], [-1.66, 7.169, 18.261], [-4.273, 5.321, 18.26], [0.951, 9.015, 18.254], [-0.353, 2.55, 19.165], [4.876, 6.245, 19.164], [2.261, 4.397, 19.164], [-2.094, 5.012, 19.165], [3.132, 8.709, 19.165], [0.52, 6.861, 19.165], [-3.838, 7.479, 19.165], [-6.451, 5.629, 19.165], [-1.224, 9.327, 19.164], [1.823, 2.24, 20.08], [7.052, 5.938, 20.079], [4.437, 4.089, 20.079], [0.082, 4.704, 20.08], [-2.532, 2.856, 20.08], [2.695, 6.553, 20.08], [-1.661, 7.168, 20.08], [-4.274, 5.321, 20.08], [0.952, 9.016, 20.078], [0.952, 3.473, 20.979], [-1.661, 1.625, 20.978], [3.565, 5.321, 20.978], [-0.79, 5.936, 20.98], [-3.403, 4.088, 20.978], [1.824, 7.784, 20.978], [-2.532, 8.401, 20.978], [-5.146, 6.552, 20.979], [0.081, 10.248, 20.976], [-1.224, 3.782, 21.89], [4.004, 7.479, 21.888], [1.388, 5.63, 21.888], [-2.966, 6.245, 21.888], [-5.58, 4.396, 21.886], [-0.351, 8.092, 21.887], [3.131, 3.165, 21.887], [0.518, 1.318, 21.888], [5.746, 5.016, 21.886], [0.95, 3.474, 22.804], [-1.661, 1.629, 22.803], [3.563, 5.323, 22.8], [-0.79, 5.934, 22.807], [-3.404, 4.088, 22.803], [1.825, 7.785, 22.804], [-2.53, 8.4, 22.795], [-5.149, 6.551, 22.8], [0.083, 10.248, 22.795], [0.079, 4.704, 23.714], [-2.534, 2.86, 23.706], [2.693, 6.554, 23.703], [-1.66, 7.166, 23.702], [-4.276, 5.316, 23.702], [0.956, 9.015, 23.7], [4.439, 4.091, 23.694], [1.819, 2.241, 23.703], [7.05, 5.937, 23.697]]}, "structure_relaxed_in_r2scan": {"lattice_angstrom": [[7.841, 5.545, 0.0], [-7.841, 5.545, 0.0], [-1.86, -2.884, 41.113]], "species": ["Ta", "Ta", "Ta", "Ta", "Ta", "Ta", "Ta", "Ta", "Ta", "B", "B", "B", "B", "B", "B", "B", "B", "B", "B", "B", "B", "B", "B", "B", "B", "B", "B", "Ta", "Ta", "Ta", "Ta", "Ta", "Ta", "Ta", "Ta", "Ta", "Si", "Si", "Si", "Si", "Ge", "Ge", "Ge", "Si", "Ge", "Ge", "Ge", "Si", "Ge", "Si", "Si", "Ge", "Si", "Si", "Si", "Si", "Si", "Ge", "Ge", "Ge", "Ge", "Si", "Si", "Si", "Si", "Ge", "Ge", "Ge", "Ge", "Si", "Si", "Si", "Si", "Ge", "Ge", "Ge", "Ge", "Si", "Si", "Si", "Si", "Ge", "Ge", "Ge", "Ge", "Si", "Si", "Si", "Si", "Ge", "Ge", "Ge", "Ge", "Si", "Si", "Si", "Si", "Ge", "Ge", "Ge", "Ge", "Si", "Si", "Si", "Si", "Ge", "Ge", "Ge", "Ge", "Si", "Si", "Si", "Si", "Ge", "Ge", "Ge", "Ge", "Ge", "Ge", "Si", "Si", "Ge", "Si", "Ge", "Si", "Ge", "Si", "Si", "Si", "Ge", "Ge", "Ge", "Si", "Ge", "Ge", "Ge", "Ge", "Ge", "Si", "Si", "Si", "Si", "Ta", "Ta", "Ta", "Ta", "Ta", "Ta", "Ta", "Ta", "Ta", "B", "B", "B", "B", "B", "B", "B", "B", "B", "B", "B", "B", "B", "B", "B", "B", "B", "B", "Ta", "Ta", "Ta", "Ta", "Ta", "Ta", "Ta", "Ta", "Ta", "B", "B", "B", "B", "B", "B", "B", "B", "B", "B", "B", "B", "B", "B", "B", "B", "B", "B", "Ta", "Ta", "Ta", "Ta", "Ta", "Ta", "Ta", "Ta", "Ta", "B", "B", "B", "B", "B", "B", "B", "B", "B", "B", "B", "B", "B", "B", "B", "B", "B", "B", "Ta", "Ta", "Ta", "Ta", "Ta", "Ta", "Ta", "Ta", "Ta", "B", "B", "B", "B", "B", "B", "B", "B", "B", "B", "B", "B", "B", "B", "B", "B", "B", "B"], "cartesian_positions_angstrom": [[5.861, 4.824, -16.517], [0.634, 1.129, -16.513], [3.244, 2.972, -16.524], [-1.114, 3.598, -16.516], [4.113, 7.294, -16.504], [-5.465, 4.202, -16.49], [1.506, 5.447, -16.498], [-0.238, 7.904, -16.489], [-2.85, 6.059, -16.511], [-1.536, 1.446, -15.578], [1.065, 3.284, -15.567], [0.205, 10.063, -15.541], [3.675, 5.129, -15.555], [-2.429, 8.202, -15.553], [-3.28, 3.909, -15.547], [-5.022, 6.369, -15.558], [-0.684, 5.75, -15.544], [1.938, 7.593, -15.514], [4.543, 3.882, -14.676], [0.189, 4.514, -14.676], [7.187, 5.768, -14.659], [-2.412, 2.679, -14.672], [-4.152, 5.139, -14.676], [1.939, 2.046, -14.686], [-1.549, 6.983, -14.657], [1.068, 8.828, -14.621], [2.817, 6.355, -14.636], [5.016, 6.062, -13.878], [-0.232, 2.37, -13.822], [-6.329, 5.462, -13.8], [2.365, 4.179, -13.811], [-1.134, 9.166, -13.822], [-3.742, 7.292, -13.786], [-1.979, 4.826, -13.783], [0.627, 6.654, -13.748], [3.279, 8.502, -13.738], [2.993, 6.157, -12.23], [-1.509, 7.125, -12.239], [1.854, 2.021, -12.18], [-2.281, 2.491, -12.192], [-4.27, 4.942, -12.019], [0.198, 4.445, -11.978], [4.648, 4.127, -11.917], [1.6, 8.04, -11.64], [0.171, 9.96, -11.66], [-2.063, 1.565, -9.888], [-1.892, 6.82, -9.847], [3.913, 5.575, -9.882], [1.931, 1.507, -9.786], [-3.979, 5.62, -9.741], [0.028, 5.391, -9.709], [1.916, 6.867, -9.574], [-0.069, 0.174, -9.727], [-1.946, 8.312, -7.921], [-2.015, 2.784, -7.832], [1.891, 8.392, -7.759], [1.98, 2.817, -7.811], [-3.961, 4.168, -7.831], [-0.061, 9.782, -7.832], [3.946, 4.175, -7.901], [-0.02, 4.086, -7.752], [-3.925, 5.557, -5.878], [-0.023, 0.029, -5.859], [-0.02, 5.56, -5.868], [3.918, 5.533, -5.902], [1.949, 6.929, -5.863], [-1.97, 6.954, -5.914], [5.85, 6.936, -5.877], [-5.878, 6.933, -5.881], [-1.96, 8.317, -3.921], [1.96, 2.772, -3.921], [1.96, 8.317, -3.921], [-1.96, 2.772, -3.921], [-3.921, 4.158, -3.921], [0.0, 9.703, -3.921], [0.0, 4.158, -3.921], [3.921, 4.158, -3.921], [0.0, 0.0, -1.96], [3.921, 5.545, -1.96], [-3.921, 5.545, -1.96], [0.0, 5.545, -1.96], [-1.96, 6.931, -1.96], [-5.881, 6.931, -1.96], [1.96, 6.931, -1.96], [5.881, 6.931, -1.96], [1.96, 2.772, 0.0], [-1.96, 2.772, 0.0], [-1.96, 8.317, 0.0], [1.96, 8.317, 0.0], [0.0, 9.703, 0.0], [3.921, 4.158, 0.0], [-3.921, 4.158, 0.0], [0.0, 4.158, 0.0], [3.921, 5.545, 1.96], [0.0, 5.545, 1.96], [-7.841, 5.545, 1.96], [-3.921, 5.545, 1.96], [-5.881, 6.931, 1.96], [5.881, 6.931, 1.96], [-1.96, 6.931, 1.96], [1.96, 6.931, 1.96], [-1.96, 2.772, 3.921], [1.96, 8.317, 3.921], [1.96, 2.772, 3.921], [-1.96, 8.317, 3.921], [3.921, 4.158, 3.921], [0.0, 4.158, 3.921], [0.0, 9.703, 3.921], [-3.921, 4.158, 3.921], [0.017, 5.551, 5.863], [-3.919, 5.544, 5.885], [3.933, 5.542, 5.866], [0.009, -0.022, 5.892], [5.886, 6.919, 5.863], [1.974, 6.942, 5.919], [-5.882, 6.904, 5.858], [-1.936, 6.91, 5.878], [3.982, 4.035, 7.723], [0.006, 4.117, 7.772], [-1.993, 2.816, 7.774], [1.96, 2.784, 7.769], [-3.95, 4.181, 7.867], [-1.884, 8.272, 7.85], [0.036, 9.694, 7.876], [1.995, 8.282, 7.942], [5.802, 6.907, 9.635], [4.013, 5.326, 9.669], [0.059, 5.456, 9.722], [-3.971, 5.685, 9.743], [2.093, 6.724, 9.818], [-1.879, 6.867, 9.804], [1.916, 1.546, 9.783], [-0.016, 0.104, 9.779], [0.511, 9.529, 11.572], [4.31, 4.241, 11.886], [-2.446, 2.64, 11.814], [0.06, 4.672, 11.996], [-4.265, 5.066, 12.028], [1.841, 2.267, 12.127], [-1.654, 7.22, 12.195], [2.601, 6.736, 12.225], [7.037, 5.982, 12.229], [2.245, 4.425, 13.747], [-3.839, 7.495, 13.739], [-0.357, 2.591, 13.726], [-2.099, 5.032, 13.795], [4.843, 6.25, 13.775], [-1.257, 9.331, 13.713], [3.146, 8.723, 13.801], [0.489, 6.862, 13.797], [-6.416, 5.652, 13.749], [7.06, 5.96, 14.577], [1.813, 2.256, 14.616], [2.681, 6.562, 14.631], [-1.682, 7.175, 14.639], [0.951, 9.025, 14.597], [-2.541, 2.879, 14.641], [4.425, 4.094, 14.634], [0.082, 4.732, 14.652], [-4.26, 5.357, 14.661], [-1.661, 1.636, 15.49], [0.078, 10.263, 15.476], [0.948, 3.488, 15.513], [3.556, 5.333, 15.513], [-0.8, 5.951, 15.53], [-2.546, 8.409, 15.518], [1.813, 7.8, 15.519], [-5.146, 6.58, 15.518], [-3.402, 4.108, 15.535], [0.51, 1.332, 16.459], [3.124, 3.174, 16.469], [5.746, 5.027, 16.457], [-1.231, 3.792, 16.479], [3.999, 7.488, 16.476], [-0.361, 8.109, 16.465], [1.388, 5.637, 16.481], [-2.973, 6.266, 16.487], [-5.589, 4.415, 16.47], [-5.152, 6.57, 17.361], [0.076, 10.262, 17.345], [-2.536, 8.416, 17.361], [0.952, 3.484, 17.36], [-1.661, 1.636, 17.351], [3.56, 5.332, 17.359], [-0.796, 5.95, 17.365], [-3.408, 4.102, 17.367], [1.82, 7.799, 17.358], [1.816, 2.251, 18.259], [7.049, 5.949, 18.249], [4.438, 4.103, 18.254], [0.08, 4.716, 18.263], [-2.538, 2.863, 18.26], [2.695, 6.565, 18.262], [-1.663, 7.184, 18.267], [-4.281, 5.335, 18.264], [0.946, 9.031, 18.256], [-0.354, 2.561, 19.185], [4.876, 6.254, 19.179], [2.255, 4.403, 19.188], [-2.106, 5.021, 19.187], [3.125, 8.72, 19.185], [0.522, 6.875, 19.179], [-3.841, 7.492, 19.182], [-6.466, 5.639, 19.177], [-1.225, 9.34, 19.184], [1.822, 2.252, 20.088], [7.048, 5.948, 20.082], [4.434, 4.099, 20.087], [0.078, 4.716, 20.086], [-2.534, 2.867, 20.086], [2.693, 6.565, 20.085], [-1.663, 7.181, 20.086], [-4.28, 5.333, 20.087], [0.95, 9.03, 20.085], [0.95, 3.482, 20.992], [-1.662, 1.636, 20.987], [3.565, 5.332, 20.988], [-0.792, 5.947, 20.991], [-3.407, 4.1, 20.99], [1.82, 7.796, 20.99], [-2.536, 8.412, 20.99], [-5.148, 6.563, 20.988], [0.079, 10.26, 20.99], [-1.225, 3.793, 21.897], [3.996, 7.489, 21.894], [1.383, 5.642, 21.892], [-2.966, 6.254, 21.892], [-5.577, 4.406, 21.894], [-0.36, 8.099, 21.894], [3.126, 3.177, 21.899], [0.514, 1.329, 21.892], [5.741, 5.026, 21.886], [0.948, 3.486, 22.82], [-1.662, 1.637, 22.815], [3.559, 5.332, 22.814], [-0.793, 5.942, 22.826], [-3.401, 4.101, 22.815], [1.821, 7.794, 22.818], [-2.535, 8.41, 22.814], [-5.149, 6.564, 22.812], [0.077, 10.258, 22.808], [0.078, 4.715, 23.726], [-2.535, 2.869, 23.716], [2.692, 6.561, 23.714], [-1.661, 7.175, 23.722], [-4.277, 5.328, 23.716], [0.953, 9.024, 23.716], [4.441, 4.103, 23.71], [1.816, 2.249, 23.718], [7.047, 5.947, 23.711]]}}, {"contact_face": "(0001)", "contact_strains_percent": [3.6, 1.5], "area_angstrom2": 87.0, "formula": "B80Ge53Si51Ta50", "electron_barrier_eV": 0.5, "hole_barrier_eV": 0.54, "interface_energy_J_per_m2": 0.83, "k_mesh": [6, 2, 1], "largest_force_eV_per_angstrom": 0.06, "relaxation_settled": true, "thickest_mixed_layer_angstrom": 0.0, "contact_atoms": 130, "contact_atoms_over_3.6_angstrom_from_the_semiconductors": 94, "structure_from_the_learned_potential": {"lattice_angstrom": [[0.0, 5.545, 0.0], [-15.682, 0.0, 0.0], [7.106, 0.034, 40.842]], "species": ["Ta", "Ta", "Ta", "Ta", "Ta", "Ta", "Ta", "Ta", "Ta", "Ta", "B", "B", "B", "B", "B", "B", "B", "B", "B", "B", "B", "B", "B", "B", "B", "B", "B", "B", "B", "B", "Ta", "Ta", "Ta", "Ta", "Ta", "Ta", "Ta", "Ta", "Ta", "Ta", "Si", "Si", "Si", "Ge", "Ge", "Si", "Ge", "Ge", "Ge", "Ge", "Si", "Si", "Ge", "Ge", "Si", "Si", "Si", "Si", "Ge", "Si", "Ge", "Ge", "Si", "Ge", "Si", "Si", "Si", "Si", "Ge", "Ge", "Ge", "Ge", "Si", "Si", "Si", "Si", "Ge", "Ge", "Ge", "Ge", "Si", "Si", "Si", "Si", "Ge", "Ge", "Ge", "Ge", "Si", "Si", "Si", "Si", "Ge", "Ge", "Ge", "Ge", "Si", "Si", "Si", "Si", "Ge", "Ge", "Ge", "Ge", "Si", "Si", "Si", "Si", "Ge", "Ge", "Ge", "Ge", "Si", "Si", "Si", "Si", "Ge", "Ge", "Ge", "Ge", "Ge", "Si", "Ge", "Si", "Ge", "Ge", "Si", "Si", "Ge", "Si", "Si", "Si", "Ge", "Ge", "Si", "Ge", "Ge", "Ge", "Ge", "Si", "Ge", "Ge", "Si", "Si", "Ta", "Ta", "Ta", "Ta", "Ta", "Ta", "Ta", "Ta", "Ta", "Ta", "B", "B", "B", "B", "B", "B", "B", "B", "B", "B", "B", "B", "B", "B", "B", "B", "B", "B", "B", "B", "Ta", "Ta", "Ta", "Ta", "Ta", "Ta", "Ta", "Ta", "Ta", "Ta", "B", "B", "B", "B", "B", "B", "B", "B", "B", "B", "B", "B", "B", "B", "B", "B", "B", "B", "B", "B", "Ta", "Ta", "Ta", "Ta", "Ta", "Ta", "Ta", "Ta", "Ta", "Ta", "B", "B", "B", "B", "B", "B", "B", "B", "B", "B", "B", "B", "B", "B", "B", "B", "B", "B", "B", "B"], "cartesian_positions_angstrom": [[-9.273, 3.433, -17.147], [-3.002, 3.42, -17.143], [-6.145, 3.44, -17.142], [-10.846, 0.652, -17.138], [-4.579, 0.66, -17.14], [-12.422, 3.422, -17.138], [-7.711, 0.671, -17.137], [-1.433, 0.628, -17.122], [-15.552, 3.405, -17.12], [-13.988, 0.627, -17.118], [-10.841, 2.488, -15.533], [-4.581, 2.512, -15.529], [-7.705, 4.374, -15.526], [-9.274, 1.593, -15.522], [-10.847, 4.367, -15.524], [-4.578, 4.381, -15.524], [-6.153, 1.612, -15.515], [-13.99, 2.475, -15.512], [-9.277, 5.288, -15.515], [-12.412, 1.561, -15.51], [-1.437, 2.459, -15.509], [-12.415, 5.262, -15.505], [-6.145, 5.3, -15.504], [-3.013, 5.271, -15.51], [-3.009, 1.563, -15.507], [-1.434, 4.326, -15.487], [-7.706, 2.521, -15.483], [-15.554, 1.54, -15.47], [-15.548, 5.237, -15.47], [-13.989, 4.329, -15.453], [-3.015, 3.41, -14.039], [-12.386, 3.385, -14.032], [-9.294, 3.455, -14.03], [-4.611, 0.712, -13.992], [-10.827, 0.666, -13.989], [-6.107, 3.478, -13.978], [-7.724, 0.642, -13.937], [-1.45, 0.606, -13.951], [-13.948, 0.676, -13.926], [-15.589, 3.346, -13.914], [-1.81, 2.333, -12.069], [-9.123, 1.874, -12.025], [-6.41, 1.862, -11.998], [-3.84, 4.715, -12.008], [-12.415, 4.955, -11.969], [-13.855, 2.701, -11.962], [-15.267, 4.989, -11.908], [-7.763, 4.114, -11.893], [-1.95, 1.486, -9.813], [-9.728, 1.208, -9.815], [-3.87, 5.544, -9.799], [-11.856, 0.138, -9.801], [-5.924, 1.198, -9.761], [-13.736, 1.647, -9.743], [-7.826, 5.267, -9.753], [-15.637, 0.188, -9.713], [-9.816, 2.707, -7.906], [-5.87, 2.688, -7.871], [-11.739, 4.2, -7.886], [-1.943, 2.83, -7.845], [-3.927, 4.131, -7.86], [-0.001, 4.246, -7.826], [-13.722, 2.905, -7.776], [-7.838, 4.013, -7.773], [-11.75, 0.001, -5.889], [-7.846, -0.021, -5.893], [-3.917, -0.015, -5.894], [-0.004, 0.045, -5.857], [-13.709, 1.407, -5.888], [-9.806, 1.382, -5.893], [-5.871, 1.356, -5.878], [-1.967, 1.407, -5.895], [-9.802, 2.772, -3.921], [-5.881, 2.772, -3.921], [-1.96, 2.772, -3.921], [-13.722, 2.772, -3.921], [-11.762, 4.158, -3.921], [-7.841, 4.158, -3.921], [-3.921, 4.158, -3.921], [0.0, 4.158, -3.921], [-7.841, 0.0, -1.96], [-3.921, 0.0, -1.96], [0.0, 0.0, -1.96], [-11.762, 0.0, -1.96], [-9.802, 1.386, -1.96], [-5.881, 1.386, -1.96], [-1.96, 1.386, -1.96], [-13.722, 1.386, -1.96], [-5.881, 2.772, 0.0], [-1.96, 2.772, 0.0], [-13.722, 2.772, 0.0], [-9.802, 2.772, 0.0], [-7.841, 4.158, 0.0], [-3.921, 4.158, 0.0], [0.0, 4.158, 0.0], [-11.762, 4.158, 0.0], [-3.921, 0.0, 1.96], [0.0, 0.0, 1.96], [-11.762, 0.0, 1.96], [-7.841, 0.0, 1.96], [-5.881, 1.386, 1.96], [-1.96, 1.386, 1.96], [-13.722, 1.386, 1.96], [-9.802, 1.386, 1.96], [-1.96, 2.772, 3.921], [-13.722, 2.772, 3.921], [-9.802, 2.772, 3.921], [-5.881, 2.772, 3.921], [-3.921, 4.158, 3.921], [0.0, 4.158, 3.921], [-11.762, 4.158, 3.921], [-7.841, 4.158, 3.921], [-0.004, -0.015, 5.89], [-11.765, 0.041, 5.862], [-7.832, 0.0, 5.894], [-3.936, -0.022, 5.893], [-1.962, 1.351, 5.872], [-13.729, 1.4, 5.885], [-9.789, 1.407, 5.892], [-5.892, 1.388, 5.899], [-3.927, 4.022, 7.782], [-9.8, 2.9, 7.785], [-0.03, 4.105, 7.837], [-13.711, 2.832, 7.823], [-11.758, 4.241, 7.835], [-7.824, 4.21, 7.9], [-1.971, 2.678, 7.862], [-5.902, 2.715, 7.915], [-13.747, 1.404, 9.717], [-11.713, 0.178, 9.732], [-3.914, 5.279, 9.764], [-15.667, 5.502, 9.773], [-9.82, 1.658, 9.764], [-2.01, 1.201, 9.759], [-7.935, 0.152, 9.82], [-5.808, 1.228, 9.836], [-3.818, 4.134, 11.905], [-11.339, 5.016, 11.949], [-8.49, 4.972, 11.989], [-9.935, 2.727, 11.994], [-15.621, 4.777, 12.025], [-13.76, 2.185, 12.018], [-2.455, 1.879, 12.01], [-5.166, 1.889, 12.046], [-9.988, 0.707, 13.95], [-3.761, 0.676, 13.957], [-11.609, 3.38, 13.975], [-2.146, 3.515, 13.988], [-0.639, 0.762, 13.999], [-13.143, 0.61, 13.996], [-6.863, 0.696, 14.011], [-5.332, 3.484, 14.052], [-8.423, 3.411, 14.054], [-14.725, 3.449, 14.051], [-10.018, 4.357, 15.489], [-3.738, 2.554, 15.504], [-11.584, 1.568, 15.51], [-11.575, 5.262, 15.512], [-2.176, 5.336, 15.518], [-8.447, 5.288, 15.531], [-14.727, 5.308, 15.529], [-14.72, 1.599, 15.531], [-2.184, 1.648, 15.532], [-13.149, 4.352, 15.529], [-13.151, 2.488, 15.533], [-5.311, 5.317, 15.538], [-8.444, 1.588, 15.538], [-0.61, 4.419, 15.536], [-0.61, 2.555, 15.543], [-5.308, 1.623, 15.546], [-6.881, 4.394, 15.548], [-3.738, 4.406, 15.546], [-10.02, 2.5, 15.546], [-6.875, 2.516, 15.557], [-10.015, 0.655, 17.15], [-11.58, 3.434, 17.153], [-13.147, 0.664, 17.153], [-3.742, 0.703, 17.156], [-2.176, 3.477, 17.16], [-0.61, 0.698, 17.159], [-6.878, 0.678, 17.164], [-8.451, 3.448, 17.165], [-5.306, 3.461, 17.169], [-14.718, 3.456, 17.166], [-11.581, 5.288, 18.794], [-10.014, 2.514, 18.796], [-14.718, 5.303, 18.795], [-13.149, 2.522, 18.794], [-2.174, 5.313, 18.797], [-0.605, 2.538, 18.797], [-5.311, 5.305, 18.8], [-3.742, 2.539, 18.8], [-8.447, 5.291, 18.799], [-6.88, 2.527, 18.801], [-11.582, 1.598, 18.794], [-10.015, 4.37, 18.799], [-14.718, 1.612, 18.794], [-13.15, 4.376, 18.797], [-2.174, 1.624, 18.796], [-0.606, 4.392, 18.796], [-5.312, 1.615, 18.8], [-3.743, 4.394, 18.8], [-8.448, 1.601, 18.797], [-6.879, 4.379, 18.801], [-13.148, 0.682, 20.43], [-11.58, 3.448, 20.43], [-0.605, 0.693, 20.431], [-14.718, 3.461, 20.431], [-3.743, 0.69, 20.431], [-2.173, 3.466, 20.428], [-6.881, 0.678, 20.438], [-5.312, 3.456, 20.435], [-10.013, 0.673, 20.433], [-8.448, 3.446, 20.439], [-11.581, 5.297, 22.07], [-10.012, 2.518, 22.075], [-14.718, 5.31, 22.064], [-13.149, 2.533, 22.064], [-2.174, 5.311, 22.066], [-0.604, 2.541, 22.062], [-5.312, 5.3, 22.072], [-3.744, 2.535, 22.068], [-8.446, 5.289, 22.078], [-6.88, 2.519, 22.077], [-11.58, 1.605, 22.072], [-10.014, 4.373, 22.072], [-14.718, 1.621, 22.065], [-13.15, 4.385, 22.066], [-2.174, 1.621, 22.066], [-0.605, 4.396, 22.064], [-5.313, 1.608, 22.074], [-3.743, 4.386, 22.067], [-8.447, 1.599, 22.079], [-6.881, 4.375, 22.074]]}, "structure_relaxed_in_r2scan": {"lattice_angstrom": [[0.0, 5.545, 0.0], [-15.682, 0.0, 0.0], [7.145, 0.027, 40.756]], "species": ["Ta", "Ta", "Ta", "Ta", "Ta", "Ta", "Ta", "Ta", "Ta", "Ta", "B", "B", "B", "B", "B", "B", "B", "B", "B", "B", "B", "B", "B", "B", "B", "B", "B", "B", "B", "B", "Ta", "Ta", "Ta", "Ta", "Ta", "Ta", "Ta", "Ta", "Ta", "Ta", "Si", "Si", "Si", "Ge", "Ge", "Si", "Ge", "Ge", "Ge", "Ge", "Si", "Si", "Ge", "Ge", "Si", "Si", "Si", "Si", "Ge", "Si", "Ge", "Ge", "Si", "Ge", "Si", "Si", "Si", "Si", "Ge", "Ge", "Ge", "Ge", "Si", "Si", "Si", "Si", "Ge", "Ge", "Ge", "Ge", "Si", "Si", "Si", "Si", "Ge", "Ge", "Ge", "Ge", "Si", "Si", "Si", "Si", "Ge", "Ge", "Ge", "Ge", "Si", "Si", "Si", "Si", "Ge", "Ge", "Ge", "Ge", "Si", "Si", "Si", "Si", "Ge", "Ge", "Ge", "Ge", "Si", "Si", "Si", "Si", "Ge", "Ge", "Ge", "Ge", "Ge", "Si", "Ge", "Si", "Ge", "Ge", "Si", "Si", "Ge", "Si", "Si", "Si", "Ge", "Ge", "Si", "Ge", "Ge", "Ge", "Ge", "Si", "Ge", "Ge", "Si", "Si", "Ta", "Ta", "Ta", "Ta", "Ta", "Ta", "Ta", "Ta", "Ta", "Ta", "B", "B", "B", "B", "B", "B", "B", "B", "B", "B", "B", "B", "B", "B", "B", "B", "B", "B", "B", "B", "Ta", "Ta", "Ta", "Ta", "Ta", "Ta", "Ta", "Ta", "Ta", "Ta", "B", "B", "B", "B", "B", "B", "B", "B", "B", "B", "B", "B", "B", "B", "B", "B", "B", "B", "B", "B", "Ta", "Ta", "Ta", "Ta", "Ta", "Ta", "Ta", "Ta", "Ta", "Ta", "B", "B", "B", "B", "B", "B", "B", "B", "B", "B", "B", "B", "B", "B", "B", "B", "B", "B", "B", "B"], "cartesian_positions_angstrom": [[-9.448, 3.413, -17.165], [-3.174, 3.381, -17.154], [-6.317, 3.406, -17.17], [-11.018, 0.634, -17.148], [-4.747, 0.615, -17.15], [-12.593, 3.386, -17.154], [-7.881, 0.649, -17.142], [-1.612, 0.579, -17.134], [-15.72, 3.358, -17.14], [-14.159, 0.593, -17.144], [-11.018, 2.475, -15.502], [-4.746, 2.462, -15.509], [-7.885, 4.362, -15.507], [-9.444, 1.595, -15.512], [-11.019, 4.337, -15.504], [-4.747, 4.328, -15.501], [-6.324, 1.588, -15.515], [-14.161, 2.417, -15.495], [-9.449, 5.254, -15.484], [-12.589, 1.542, -15.494], [-1.606, 2.416, -15.496], [-12.585, 5.214, -15.501], [-6.319, 5.248, -15.49], [-3.181, 5.204, -15.501], [-3.178, 1.533, -15.488], [-1.607, 4.29, -15.455], [-7.882, 2.488, -15.486], [-15.725, 1.511, -15.461], [-15.725, 5.176, -15.471], [-14.156, 4.291, -15.462], [-3.179, 3.368, -13.994], [-12.588, 3.376, -13.997], [-9.446, 3.418, -13.99], [-4.776, 0.635, -14.005], [-11.0, 0.649, -14.002], [-6.32, 3.408, -14.011], [-7.881, 0.648, -13.95], [-1.628, 0.594, -13.949], [-14.139, 0.589, -13.958], [-15.717, 3.317, -13.92], [-1.789, 2.359, -12.046], [-9.526, 1.725, -12.098], [-6.193, 1.747, -12.096], [-3.631, 4.921, -12.011], [-11.954, 4.851, -12.0], [-13.876, 2.291, -12.054], [-15.722, 5.072, -11.996], [-7.846, 4.264, -11.965], [-1.932, 1.552, -9.763], [-9.748, 1.24, -9.773], [-3.841, 5.622, -9.759], [-11.822, 0.042, -9.754], [-5.934, 1.25, -9.778], [-13.738, 1.519, -9.773], [-7.839, 5.321, -9.759], [-15.686, 0.134, -9.704], [-9.798, 2.711, -7.866], [-5.876, 2.722, -7.869], [-11.752, 4.139, -7.85], [-1.947, 2.843, -7.792], [-3.922, 4.158, -7.859], [0.006, 4.209, -7.814], [-13.729, 2.827, -7.805], [-7.84, 4.051, -7.783], [-11.752, -0.014, -5.889], [-7.838, -0.013, -5.888], [-3.929, -0.008, -5.887], [0.002, 0.03, -5.861], [-13.712, 1.39, -5.878], [-9.807, 1.369, -5.879], [-5.873, 1.375, -5.881], [-1.966, 1.392, -5.878], [-9.802, 2.772, -3.921], [-5.881, 2.772, -3.921], [-1.96, 2.772, -3.921], [-13.722, 2.772, -3.921], [-11.762, 4.158, -3.921], [-7.841, 4.158, -3.921], [-3.921, 4.158, -3.921], [0.0, 4.158, -3.921], [-7.841, 0.0, -1.96], [-3.921, 0.0, -1.96], [0.0, 0.0, -1.96], [-11.762, 0.0, -1.96], [-9.802, 1.386, -1.96], [-5.881, 1.386, -1.96], [-1.96, 1.386, -1.96], [-13.722, 1.386, -1.96], [-5.881, 2.772, 0.0], [-1.96, 2.772, 0.0], [-13.722, 2.772, 0.0], [-9.802, 2.772, 0.0], [-7.841, 4.158, 0.0], [-3.921, 4.158, 0.0], [0.0, 4.158, 0.0], [-11.762, 4.158, 0.0], [-3.921, 0.0, 1.96], [0.0, 0.0, 1.96], [-11.762, 0.0, 1.96], [-7.841, 0.0, 1.96], [-5.881, 1.386, 1.96], [-1.96, 1.386, 1.96], [-13.722, 1.386, 1.96], [-9.802, 1.386, 1.96], [-1.96, 2.772, 3.921], [-13.722, 2.772, 3.921], [-9.802, 2.772, 3.921], [-5.881, 2.772, 3.921], [-3.921, 4.158, 3.921], [0.0, 4.158, 3.921], [-11.762, 4.158, 3.921], [-7.841, 4.158, 3.921], [-0.013, -0.007, 5.882], [-11.763, 0.03, 5.862], [-7.833, -0.008, 5.888], [-3.927, -0.011, 5.887], [-1.961, 1.372, 5.878], [-13.73, 1.39, 5.871], [-9.792, 1.393, 5.88], [-5.892, 1.38, 5.886], [-3.927, 4.064, 7.788], [-9.807, 2.842, 7.797], [-0.019, 4.139, 7.84], [-13.717, 2.839, 7.782], [-11.756, 4.208, 7.816], [-7.838, 4.169, 7.866], [-1.972, 2.719, 7.861], [-5.887, 2.731, 7.874], [-13.714, 1.472, 9.702], [-11.74, 0.127, 9.712], [-3.925, 5.334, 9.766], [-15.649, 5.573, 9.751], [-9.826, 1.567, 9.78], [-2.022, 1.26, 9.776], [-7.917, 0.088, 9.771], [-5.827, 1.265, 9.784], [-3.916, 4.286, 11.975], [-11.72, 5.093, 12.013], [-8.099, 4.946, 12.027], [-9.971, 2.387, 12.066], [-15.533, 4.845, 12.006], [-13.608, 2.305, 12.003], [-2.242, 1.749, 12.104], [-5.571, 1.765, 12.104], [-10.13, 0.621, 13.964], [-3.875, 0.675, 13.96], [-11.709, 3.349, 13.945], [-2.312, 3.443, 14.0], [-0.756, 0.679, 14.012], [-13.295, 0.607, 13.984], [-6.979, 0.663, 14.018], [-5.437, 3.434, 14.018], [-8.575, 3.395, 14.008], [-14.855, 3.411, 14.02], [-10.145, 4.314, 15.472], [-3.875, 2.514, 15.497], [-11.714, 1.538, 15.478], [-11.71, 5.202, 15.487], [-2.307, 5.282, 15.494], [-8.574, 5.231, 15.514], [-14.854, 5.244, 15.515], [-14.85, 1.568, 15.508], [-2.313, 1.622, 15.524], [-13.281, 4.32, 15.482], [-13.277, 2.445, 15.504], [-5.436, 5.274, 15.501], [-8.576, 1.562, 15.499], [-0.74, 4.367, 15.517], [-0.739, 2.502, 15.512], [-5.432, 1.616, 15.526], [-7.008, 4.355, 15.514], [-3.872, 4.388, 15.517], [-10.149, 2.443, 15.511], [-7.009, 2.49, 15.522], [-10.144, 0.608, 17.147], [-11.718, 3.386, 17.151], [-13.28, 0.621, 17.156], [-3.875, 0.675, 17.153], [-2.31, 3.441, 17.176], [-0.739, 0.661, 17.159], [-7.008, 0.642, 17.163], [-8.582, 3.407, 17.167], [-5.441, 3.433, 17.183], [-14.844, 3.415, 17.166], [-11.714, 5.237, 18.751], [-10.147, 2.459, 18.756], [-14.85, 5.253, 18.761], [-13.279, 2.468, 18.754], [-2.305, 5.272, 18.763], [-0.737, 2.491, 18.764], [-5.442, 5.263, 18.767], [-3.876, 2.492, 18.768], [-8.58, 5.244, 18.761], [-7.015, 2.477, 18.768], [-11.713, 1.561, 18.757], [-10.147, 4.335, 18.757], [-14.848, 1.576, 18.76], [-13.281, 4.343, 18.759], [-2.304, 1.594, 18.759], [-0.738, 4.363, 18.758], [-5.444, 1.586, 18.764], [-3.874, 4.372, 18.765], [-8.582, 1.567, 18.763], [-7.011, 4.352, 18.768], [-13.282, 0.636, 20.377], [-11.712, 3.408, 20.383], [-0.736, 0.661, 20.382], [-14.85, 3.42, 20.385], [-3.875, 0.661, 20.388], [-2.306, 3.427, 20.384], [-7.013, 0.636, 20.394], [-5.445, 3.418, 20.384], [-10.147, 0.621, 20.385], [-8.582, 3.406, 20.39], [-11.714, 5.244, 22.009], [-10.147, 2.46, 22.016], [-14.852, 5.264, 22.002], [-13.279, 2.478, 22.0], [-2.306, 5.271, 22.003], [-0.736, 2.492, 22.0], [-5.444, 5.254, 22.009], [-3.875, 2.491, 22.005], [-8.58, 5.236, 22.019], [-7.015, 2.467, 22.016], [-11.712, 1.567, 22.008], [-10.146, 4.335, 22.012], [-14.849, 1.587, 22.005], [-13.283, 4.352, 22.003], [-2.308, 1.594, 22.008], [-0.738, 4.373, 22.003], [-5.446, 1.576, 22.008], [-3.873, 4.363, 22.009], [-8.581, 1.56, 22.014], [-7.013, 4.342, 22.013]]}}, {"contact_face": "(10-10)", "contact_strains_percent": [3.6, 2.7], "area_angstrom2": 65.2, "formula": "B60Ge42Si44Ta36", "electron_barrier_eV": 0.62, "hole_barrier_eV": 0.41, "interface_energy_J_per_m2": 1.26, "k_mesh": [4, 4, 1], "largest_force_eV_per_angstrom": 0.104, "relaxation_settled": true, "thickest_mixed_layer_angstrom": 0.0, "contact_atoms": 96, "contact_atoms_over_3.6_angstrom_from_the_semiconductors": 60, "structure_from_the_learned_potential": {"lattice_angstrom": [[3.921, 5.545, 0.0], [-7.841, 5.545, 0.0], [1.946, -5.559, 42.616]], "species": ["Ta", "Ta", "Ta", "Ta", "Ta", "Ta", "B", "B", "B", "B", "B", "B", "B", "B", "B", "B", "B", "B", "Ta", "Ta", "Ta", "Ta", "Ta", "Ta", "Si", "Si", "Si", "Ge", "Ge", "Si", "Ge", "Ge", "Si", "Ge", "Si", "Ge", "Si", "Si", "Ge", "Si", "Si", "Ge", "Ge", "Si", "Si", "Si", "Ge", "Ge", "Ge", "Si", "Si", "Si", "Ge", "Ge", "Ge", "Si", "Si", "Si", "Ge", "Ge", "Ge", "Si", "Si", "Si", "Ge", "Ge", "Ge", "Si", "Si", "Si", "Ge", "Ge", "Ge", "Si", "Si", "Si", "Ge", "Ge", "Ge", "Si", "Si", "Si", "Ge", "Ge", "Ge", "Ge", "Si", "Ge", "Ge", "Si", "Si", "Si", "Ge", "Ge", "Si", "Ge", "Si", "Ge", "Si", "Si", "Si", "Ge", "Ge", "Ge", "Si", "Ge", "Ge", "Si", "Si", "Si", "Ta", "Ta", "Ta", "Ta", "Ta", "Ta", "B", "B", "B", "B", "B", "B", "B", "B", "B", "B", "B", "B", "Ta", "Ta", "Ta", "Ta", "Ta", "Ta", "B", "B", "B", "B", "B", "B", "B", "B", "B", "B", "B", "B", "Ta", "Ta", "Ta", "Ta", "Ta", "Ta", "B", "B", "B", "B", "B", "B", "B", "B", "B", "B", "B", "B", "Ta", "Ta", "Ta", "Ta", "Ta", "Ta", "B", "B", "B", "B", "B", "B", "B", "B", "B", "B", "B", "B"], "cartesian_positions_angstrom": [[-1.321, 8.488, -16.374], [-3.273, 5.73, -16.372], [1.283, 6.649, -16.37], [-0.673, 3.884, -16.37], [-3.932, 10.35, -16.357], [-5.899, 7.572, -16.356], [-0.358, 1.567, -15.481], [-5.555, 5.258, -15.474], [-0.992, 6.183, -15.47], [-3.614, 8.047, -15.461], [-2.961, 3.418, -15.465], [1.615, 4.33, -15.452], [-6.876, 6.181, -14.595], [-2.296, 7.104, -14.583], [0.308, 5.27, -14.577], [-4.253, 4.34, -14.578], [-1.662, 2.491, -14.576], [-4.914, 8.963, -14.535], [2.576, 5.737, -13.798], [-0.025, 7.574, -13.791], [-1.964, 4.803, -13.786], [-4.561, 6.639, -13.784], [0.592, 2.952, -13.772], [-2.579, 9.412, -13.773], [-6.902, 6.192, -12.518], [-2.309, 7.164, -12.392], [-1.73, 2.464, -12.33], [0.345, 5.174, -12.252], [-4.147, 4.329, -12.137], [-5.623, 7.969, -11.734], [-4.134, 9.854, -11.61], [-2.043, 6.811, -9.926], [0.096, 5.692, -9.881], [-1.9, 1.622, -9.899], [-3.96, 5.344, -9.843], [-5.818, 6.852, -9.641], [-0.039, 0.103, -9.663], [-2.007, 8.247, -7.94], [0.052, 4.233, -7.914], [-1.914, 2.847, -7.862], [1.975, 2.798, -7.789], [-3.953, 4.074, -7.838], [-3.916, 9.705, -7.791], [-3.937, 5.519, -5.9], [-7.835, 5.551, -5.854], [0.02, 5.57, -5.905], [-1.976, 6.916, -5.917], [-5.878, 6.929, -5.858], [1.988, 6.96, -5.906], [-1.96, 8.317, -3.921], [-5.881, 8.317, -3.921], [-1.96, 2.772, -3.921], [-3.921, 4.158, -3.921], [-3.921, 9.703, -3.921], [0.0, 4.158, -3.921], [-3.921, 5.545, -1.96], [0.0, 0.0, -1.96], [0.0, 5.545, -1.96], [-1.96, 6.931, -1.96], [-5.881, 6.931, -1.96], [1.96, 6.931, -1.96], [-1.96, 8.317, 0.0], [-5.881, 8.317, 0.0], [-1.96, 2.772, 0.0], [-3.921, 4.158, 0.0], [-3.921, 9.703, 0.0], [0.0, 4.158, 0.0], [-3.921, 5.545, 1.96], [-7.841, 5.545, 1.96], [0.0, 5.545, 1.96], [-1.96, 6.931, 1.96], [-5.881, 6.931, 1.96], [1.96, 6.931, 1.96], [-1.96, 8.317, 3.921], [1.96, 2.772, 3.921], [-1.96, 2.772, 3.921], [-3.921, 4.158, 3.921], [-3.921, 9.703, 3.921], [0.0, 4.158, 3.921], [-3.93, 5.518, 5.913], [-7.848, 5.553, 5.864], [0.005, 5.552, 5.892], [-1.97, 6.917, 5.885], [-5.879, 6.918, 5.859], [1.962, 6.952, 5.905], [-3.928, 9.699, 7.802], [-5.881, 8.314, 7.799], [0.024, 4.184, 7.871], [-3.951, 4.127, 7.902], [-1.945, 2.8, 7.888], [-1.992, 8.28, 7.863], [-3.917, 11.098, 9.743], [-5.894, 6.927, 9.744], [-2.009, 6.833, 9.798], [0.034, 5.609, 9.827], [-1.917, 1.445, 9.883], [-3.988, 5.469, 9.914], [-3.877, 9.607, 11.599], [1.9, 2.864, 11.618], [-2.017, 8.102, 11.802], [-1.884, 2.906, 11.849], [0.04, 4.38, 11.862], [-4.022, 4.026, 11.894], [-6.108, 7.068, 13.564], [-3.678, 10.725, 13.689], [-2.199, 7.074, 14.091], [-1.634, 2.385, 14.217], [0.21, 5.227, 14.296], [-4.291, 4.38, 14.36], [-4.955, 8.949, 14.482], [2.534, 5.71, 15.733], [-4.558, 6.625, 15.735], [-2.617, 9.398, 15.745], [-0.023, 7.561, 15.746], [-2.004, 4.786, 15.75], [0.599, 2.951, 15.758], [-6.893, 6.175, 16.496], [0.28, 5.249, 16.535], [-2.312, 7.098, 16.537], [-1.67, 2.484, 16.54], [-4.274, 4.316, 16.546], [-4.935, 8.939, 16.558], [-0.362, 1.543, 17.413], [-1.017, 6.175, 17.425], [-5.59, 5.259, 17.423], [-2.97, 3.396, 17.431], [-3.612, 8.015, 17.435], [1.585, 4.325, 17.441], [-3.954, 10.331, 18.315], [-5.908, 7.562, 18.316], [1.27, 6.64, 18.329], [-0.692, 3.864, 18.33], [-1.329, 8.486, 18.331], [-3.295, 5.703, 18.333], [1.598, 4.325, 19.212], [-0.359, 1.549, 19.202], [-1.014, 6.172, 19.211], [-2.974, 3.399, 19.214], [-3.626, 8.018, 19.212], [-5.59, 5.251, 19.206], [0.292, 5.249, 20.091], [-1.666, 2.475, 20.089], [-2.32, 7.097, 20.09], [-4.282, 4.326, 20.091], [-4.934, 8.945, 20.088], [-6.895, 6.173, 20.085], [-1.992, 4.788, 20.969], [-0.032, 7.561, 20.968], [-4.608, 6.636, 20.968], [-2.645, 9.411, 20.968], [0.621, 2.937, 20.967], [2.584, 5.714, 20.967], [0.294, 5.248, 21.852], [-1.667, 2.476, 21.851], [-2.32, 7.096, 21.852], [-4.281, 4.324, 21.852], [-4.934, 8.945, 21.851], [-6.895, 6.172, 21.85], [-1.013, 6.173, 22.727], [-2.974, 3.4, 22.728], [-3.627, 8.021, 22.726], [-5.588, 5.248, 22.726], [1.601, 4.324, 22.726], [-0.36, 1.552, 22.725], [-3.299, 5.709, 23.606], [-1.336, 8.486, 23.606], [-5.912, 7.559, 23.604], [-3.951, 10.334, 23.605], [-0.686, 3.863, 23.605], [1.276, 6.639, 23.606], [-1.013, 6.172, 24.489], [-2.974, 3.4, 24.493], [-3.628, 8.02, 24.486], [-5.586, 5.246, 24.488], [1.601, 4.324, 24.487], [-0.36, 1.553, 24.486], [-2.322, 7.098, 25.365], [-4.278, 4.322, 25.375], [-4.934, 8.945, 25.367], [-6.893, 6.172, 25.364], [0.296, 5.247, 25.366], [-1.668, 2.479, 25.372]]}, "structure_relaxed_in_r2scan": {"lattice_angstrom": [[3.921, 5.545, 0.0], [-7.841, 5.545, 0.0], [1.944, -5.555, 42.546]], "species": ["Ta", "Ta", "Ta", "Ta", "Ta", "Ta", "B", "B", "B", "B", "B", "B", "B", "B", "B", "B", "B", "B", "Ta", "Ta", "Ta", "Ta", "Ta", "Ta", "Si", "Si", "Si", "Ge", "Ge", "Si", "Ge", "Ge", "Si", "Ge", "Si", "Ge", "Si", "Si", "Ge", "Si", "Si", "Ge", "Ge", "Si", "Si", "Si", "Ge", "Ge", "Ge", "Si", "Si", "Si", "Ge", "Ge", "Ge", "Si", "Si", "Si", "Ge", "Ge", "Ge", "Si", "Si", "Si", "Ge", "Ge", "Ge", "Si", "Si", "Si", "Ge", "Ge", "Ge", "Si", "Si", "Si", "Ge", "Ge", "Ge", "Si", "Si", "Si", "Ge", "Ge", "Ge", "Ge", "Si", "Ge", "Ge", "Si", "Si", "Si", "Ge", "Ge", "Si", "Ge", "Si", "Ge", "Si", "Si", "Si", "Ge", "Ge", "Ge", "Si", "Ge", "Ge", "Si", "Si", "Si", "Ta", "Ta", "Ta", "Ta", "Ta", "Ta", "B", "B", "B", "B", "B", "B", "B", "B", "B", "B", "B", "B", "Ta", "Ta", "Ta", "Ta", "Ta", "Ta", "B", "B", "B", "B", "B", "B", "B", "B", "B", "B", "B", "B", "Ta", "Ta", "Ta", "Ta", "Ta", "Ta", "B", "B", "B", "B", "B", "B", "B", "B", "B", "B", "B", "B", "Ta", "Ta", "Ta", "Ta", "Ta", "Ta", "B", "B", "B", "B", "B", "B", "B", "B", "B", "B", "B", "B"], "cartesian_positions_angstrom": [[-1.316, 8.481, -16.332], [-3.277, 5.718, -16.329], [1.29, 6.65, -16.332], [-0.676, 3.87, -16.331], [-3.937, 10.336, -16.331], [-5.895, 7.577, -16.33], [-0.363, 1.56, -15.44], [-5.555, 5.253, -15.438], [-0.998, 6.183, -15.43], [-3.6, 8.036, -15.413], [-2.959, 3.407, -15.428], [1.612, 4.327, -15.408], [-6.88, 6.183, -14.557], [-2.299, 7.101, -14.539], [0.303, 5.267, -14.558], [-4.259, 4.341, -14.564], [-1.657, 2.474, -14.54], [-4.905, 8.954, -14.51], [2.593, 5.737, -13.756], [-0.029, 7.574, -13.764], [-1.962, 4.789, -13.771], [-4.578, 6.636, -13.753], [0.59, 2.928, -13.737], [-2.582, 9.422, -13.737], [-6.883, 6.188, -12.46], [-2.377, 7.17, -12.334], [-1.73, 2.47, -12.28], [0.427, 5.125, -12.214], [-4.15, 4.315, -12.12], [-5.633, 8.0, -11.729], [-4.11, 9.842, -11.584], [-2.051, 6.805, -9.93], [0.091, 5.704, -9.879], [-1.896, 1.621, -9.887], [-3.969, 5.346, -9.828], [-5.83, 6.86, -9.644], [-0.032, 0.106, -9.644], [-2.018, 8.248, -7.936], [0.056, 4.232, -7.921], [-1.915, 2.856, -7.858], [1.973, 2.795, -7.783], [-3.962, 4.064, -7.837], [-3.921, 9.705, -7.785], [-3.945, 5.516, -5.903], [-7.836, 5.55, -5.853], [0.019, 5.567, -5.913], [-1.98, 6.915, -5.921], [-5.882, 6.931, -5.858], [1.987, 6.963, -5.91], [-1.96, 8.317, -3.921], [-5.881, 8.317, -3.921], [-1.96, 2.772, -3.921], [-3.921, 4.158, -3.921], [-3.921, 9.703, -3.921], [0.0, 4.158, -3.921], [-3.921, 5.545, -1.96], [0.0, 0.0, -1.96], [0.0, 5.545, -1.96], [-1.96, 6.931, -1.96], [-5.881, 6.931, -1.96], [1.96, 6.931, -1.96], [-1.96, 8.317, 0.0], [-5.881, 8.317, 0.0], [-1.96, 2.772, 0.0], [-3.921, 4.158, 0.0], [-3.921, 9.703, 0.0], [0.0, 4.158, 0.0], [-3.921, 5.545, 1.96], [-7.841, 5.545, 1.96], [0.0, 5.545, 1.96], [-1.96, 6.931, 1.96], [-5.881, 6.931, 1.96], [1.96, 6.931, 1.96], [-1.96, 8.317, 3.921], [1.96, 2.772, 3.921], [-1.96, 2.772, 3.921], [-3.921, 4.158, 3.921], [-3.921, 9.703, 3.921], [0.0, 4.158, 3.921], [-3.93, 5.516, 5.916], [-7.847, 5.554, 5.867], [0.006, 5.554, 5.895], [-1.972, 6.921, 5.891], [-5.879, 6.923, 5.865], [1.963, 6.96, 5.915], [-3.931, 9.708, 7.811], [-5.88, 8.314, 7.807], [0.029, 4.194, 7.881], [-3.955, 4.128, 7.914], [-1.941, 2.806, 7.906], [-2.001, 8.28, 7.872], [-3.917, 11.104, 9.749], [-5.893, 6.931, 9.748], [-2.014, 6.83, 9.809], [0.037, 5.627, 9.833], [-1.911, 1.454, 9.902], [-3.993, 5.473, 9.918], [-3.884, 9.625, 11.615], [1.914, 2.868, 11.616], [-2.023, 8.109, 11.804], [-1.882, 2.925, 11.859], [0.052, 4.387, 11.862], [-4.026, 4.025, 11.906], [-6.083, 7.059, 13.559], [-3.687, 10.76, 13.707], [-2.198, 7.071, 14.098], [-1.549, 2.341, 14.192], [0.213, 5.234, 14.26], [-4.352, 4.386, 14.315], [-4.939, 8.949, 14.442], [2.536, 5.69, 15.719], [-4.559, 6.638, 15.719], [-2.632, 9.397, 15.734], [-0.017, 7.55, 15.754], [-2.005, 4.789, 15.747], [0.616, 2.954, 15.738], [-6.881, 6.171, 16.493], [0.288, 5.236, 16.522], [-2.315, 7.102, 16.548], [-1.673, 2.484, 16.541], [-4.275, 4.317, 16.523], [-4.935, 8.944, 16.539], [-0.364, 1.544, 17.392], [-1.014, 6.168, 17.412], [-5.576, 5.253, 17.397], [-2.974, 3.399, 17.414], [-3.61, 8.014, 17.421], [1.581, 4.322, 17.423], [-3.95, 10.339, 18.315], [-5.914, 7.552, 18.315], [1.269, 6.63, 18.316], [-0.685, 3.867, 18.317], [-1.332, 8.479, 18.314], [-3.292, 5.697, 18.317], [1.605, 4.32, 19.189], [-0.357, 1.549, 19.184], [-1.012, 6.169, 19.195], [-2.972, 3.396, 19.194], [-3.627, 8.019, 19.19], [-5.588, 5.248, 19.185], [0.294, 5.248, 20.075], [-1.663, 2.473, 20.071], [-2.318, 7.093, 20.072], [-4.281, 4.324, 20.075], [-4.931, 8.943, 20.074], [-6.893, 6.172, 20.068], [-1.995, 4.776, 20.953], [-0.027, 7.562, 20.951], [-4.607, 6.633, 20.948], [-2.647, 9.406, 20.948], [0.626, 2.936, 20.948], [2.585, 5.709, 20.949], [0.297, 5.247, 21.819], [-1.664, 2.473, 21.817], [-2.32, 7.094, 21.818], [-4.28, 4.324, 21.819], [-4.932, 8.943, 21.82], [-6.892, 6.17, 21.815], [-1.011, 6.171, 22.715], [-2.972, 3.398, 22.72], [-3.624, 8.02, 22.716], [-5.585, 5.245, 22.717], [1.6, 4.322, 22.716], [-0.36, 1.552, 22.715], [-3.295, 5.709, 23.586], [-1.335, 8.482, 23.585], [-5.915, 7.549, 23.581], [-3.948, 10.334, 23.583], [-0.687, 3.861, 23.586], [1.274, 6.634, 23.586], [-1.01, 6.171, 24.46], [-2.972, 3.4, 24.466], [-3.627, 8.021, 24.459], [-5.584, 5.245, 24.463], [1.602, 4.321, 24.462], [-0.36, 1.552, 24.459], [-2.316, 7.094, 25.343], [-4.278, 4.322, 25.349], [-4.933, 8.942, 25.338], [-6.894, 6.17, 25.339], [0.293, 5.248, 25.342], [-1.667, 2.476, 25.348]]}}], "notes_on_the_results": {"notes": ["the search could add or remove atoms at the chemical potentials given, as if from a reservoir, and the interface energy includes what that gained; had the two crystals been their only source, with pure elements left over, the same cells would give 1.89 J/m², or less if those elements reacted in turn"]}, "run_times": ["structure search with the learned potential PET-MAD, 8 runs (175 to 258 atoms): 617 to 1,334 s each on 16 vCPUs (AMD EPYC).", "r²SCAN relaxation in our DFT code, 3 runs (182 to 250 atoms): 187 to 1,168 s each on 16 vCPUs (AMD EPYC).", "r²SCAN single point in our DFT code (250 atoms): 534 s on 60 vCPUs (AMD EPYC).", "r²SCAN single point in our DFT code (234 atoms): 185 s on 60 vCPUs (AMD EPYC).", "r²SCAN single point in our DFT code (182 atoms): 193 s on 16 vCPUs (AMD EPYC)."]}